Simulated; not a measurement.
{"property": "core-level binding energies and their shifts (XPS)", "surface": "bare amorphous InGaZnO₄", "species": "Pt(MeCp)Me3 (trimethyl(methylcyclopentadienyl)platinum), adsorbed whole. 1 of its C is bonded to 1 Zn of the surface.", "structure_from": "r²SCAN+rVV10 in our DFT code relaxed it, after a search with a learned potential. It's the lowest structure found in which the adsorbate stays whole, and its reactions, which may lead lower, weren't searched for. In that functional it lies at -1.55 eV from the clean slab and the free adsorbate.", "slab": "The slab was cut from a glass that the learned potential PET-MAD-S 1.6 quenched from the melt, and that r²SCAN+rVV10 relaxed to zero stress. Its lower part is held, and carries three split water molecules. That potential placed the water, and annealed the slab, and r²SCAN+rVV10 then chose among several forms. Here its cell has 51 O, 12 Zn, 12 In, 12 Ga, 22 H, Pt and 9 C in all, on 1.16 nm², which makes 0.86 of the added species per nm². This is one patch of 1.2 nm² of one glass, whose sites differ from each other and from other patches'.", "definition": "A binding energy is the energy that takes one electron out of that atom's core shell, with the other electrons relaxed and the nuclei held, as in the main line of an X-ray photoelectron spectrum (XPS). It counts from the clean face's vacuum level, with the substrate's own lines held where they are on the clean face, as spectra are aligned in practice. A measured spectrum counts from the sample's Fermi level, and so lies several eV lower, so it's the distances between the lines here, the substrate's included, that compare with one. A shift is this line less the other, so that a positive one is a higher binding energy. Its initial-state part is the change in the depth of the shell's Kohn–Sham level without a hole, and its final-state part is the rest, which is negative where the hole is better screened. Satellites, multiplets and vibrations are left out.", "method": "Plane-wave PAW DFT in VASP 6.6.1, in r²SCAN, HSE06 and PBEsol, all on that one structure, with a cutoff of 450 eV, real-space projectors, Gaussian smearing of 0.05 eV, the Γ point, and the Coulomb kernel cut off across the vacuum. The PAW files are O, Zn, In_d, Ga_d, H, Pt and C. Each energy is the difference of two self-consistent total energies, with and without the hole (ΔSCF). The hole is spherical and has no spin, and the rest of the core is frozen. The runs have no spin. The electron leaves the slab. Our own classical correction turns the thin slab, with a hole in every cell, into a thick solid with one hole. It treats the hole as a charge in a layered dielectric (after Komsa and Pasquarello, Phys. Rev. Lett. 110, 095505, 2013), whose permittivity is the slab's own answer to a field in r²SCAN. With a hole the bands' fillings are held, with few or no empty bands, so VASP's warnings of too few bands and of their order are expected. The energy is minimised until a step gains under 3 meV, or for at most 16 steps (twice, if those still gain over 30), in PBEsol from the ground state's orbitals, and then in each other functional from the last one's. That aims at the state which grows out of the ground state, though where the hole pulls an empty level down, electrons can drift into it. Charges are Bader's, from critic2, and count the hole's own. They're only a rough guide to a shift, since a hole makes its atom's basin swell, and the border between two atoms of one element moves easily. So a species' gain of Bader electrons overstates what the hole draws from the slab, most of all where its atom is bonded to the surface. A bond here is a distance within about 0.4 Å of the sum of two covalent radii.", "scale": "The calculation gives only differences, so each functional is made to match one measured line of each element, which no shift depends on: Pt 4f7/2 at 71.07 eV from the Fermi level in platinum (as given by NIST Technical Note 1289), with HSE06 made to match r²SCAN on Pt(MeCp)Me3 gas instead; C 1s at 290.84 eV in CH4 gas (as given by Wang and Chong, 2025); Zn 2p3/2 at 1021.8 eV from the Fermi level in zinc (as given by the X-Ray Data Booklet), with HSE06 made to match r²SCAN on ZnMe2 gas instead; Ga 2p3/2 at 1116.4 eV from the Fermi level in gallium (as given by the X-Ray Data Booklet), with HSE06 made to match r²SCAN on GaMe3 gas instead; In 3d5/2 at 443.9 eV from the Fermi level in indium (as given by the X-Ray Data Booklet), with HSE06 made to match r²SCAN on InMe3 gas instead; O 1s at 539.9 eV in H2O gas (as given by Ozaki et al., 2016). ", "known_errors": "Our lab check was on OH, water and small molecules on oxides, half of them on TiO₂. r²SCAN missed 14 measured shifts between two lines of one element in one sample by 0.30 eV on average, or 11% of their mean size (HSE06 by 0.31 eV and PBEsol by 0.29 eV), and by 1.1 at most, and had the right sign in 14 of the 14 of 0.2 eV or more. It missed 4 distances between lines of unlike elements by 0.34 eV on average, or 0.16% (HSE06 by 0.26 eV and PBEsol by 0.53 eV), and by 0.5 at most. That met our own marks. It had no case like this one, with such a species on this sort of substrate, so these values' errors may be larger. A transition metal's own line in a compound is less sure: r²SCAN missed 6 measured shifts of Ti, Cr, Fe and Co between gases by 0.45 eV on average, or 18% (HSE06 by 0.30 eV). The scale of Pt, Zn, Ga and In is set in a metallic crystal, and carries over to other materials less well. On such scales r²SCAN's binding energies of gases were off from measurements by -0.1 to +0.1 eV for Sn, -1.2 to -0.3 eV for Ti, -1.1 to -0.3 eV for Cr, +0.3 to +0.4 eV for Fe and +0.2 to +0.9 eV for Co (at most 0.3%), and no other element was tested. A distance between such a line and another element's has that error too, and shifts between like compounds should be surer. On the molecules by which we chose the PAW files, r²SCAN's shifts differed on average from those of all-electron PySCF, whose whole core relaxes, by 0.03 eV for Pt (2%; 3 molecules; 0.05 eV in the final-state part alone), 0.05 eV for C (1%; 10 molecules; 0.03 eV in the final-state part alone), 0.14 eV for Zn (6%; 3 molecules; 0.29 eV in the final-state part alone), 0.04 eV for Ga (2%; 4 molecules; 0.29 eV in the final-state part alone), 0.04 eV for In (2%; 3 molecules; 0.08 eV in the final-state part alone) and 0.03 eV for O (2%; 8 molecules; 0.05 eV in the final-state part alone). In tests on a few insulators and semiconductors, a line moved by 0.03 eV on average and 0.16 at most with the holes twice as far apart, at the same coverage (21 holes, in PBEsol); by 0.03 eV on average and 0.10 at most with a thicker slab (9 holes, in PBEsol); by 0.01 eV on average and 0.08 at most with a finer k-mesh (15 holes, in PBEsol); by 0.03 eV on average and 0.13 at most with a cutoff of 600 eV and exact projectors (9 holes, in r²SCAN). Between our thin slabs of one compound, the distance of the substrate's own lines from each other varies by up to about 0.4 eV (0.7 in SrTiO₃). No shift of a surface species from a free molecule was checked against measurements, and such a one also has the error of the face's vacuum level. The lines are for this coverage, and include the field of the species in the other cells. In three PBEsol tests outside metals, a quarter of the coverage moved a line by 0.14 to 0.37 eV, or 14 to 27% of the species' change to the vacuum level. A line also depends on its structure: bonds 0.02 Å shorter moved one molecule's Hf 4f by 0.22 eV.", "substrate": {"about": "Its own lines are of a hole on one atom near the clean slab's middle, which is only 5 Å under its outermost atoms, moved by their initial-state shifts to the mean of that element's atoms there.", "binding_energy_eV": {"In 3d5/2": {"r²SCAN": 450.38, "HSE06": 450.5, "PBEsol": 450.19}, "Ga 2p3/2": {"r²SCAN": 1123.01, "HSE06": 1123.15, "PBEsol": 1122.76}, "Zn 2p3/2": {"r²SCAN": 1027.16, "HSE06": 1027.3, "PBEsol": 1027.0}, "O 1s": {"r²SCAN": 536.04, "HSE06": 536.05, "PBEsol": 536.09}}, "standard_deviation_of_those_atoms'_levels_in_r²SCAN_eV": {"In": 0.25, "Ga": 0.2, "Zn": 0.23, "O": 0.27}, "electronic_permittivity_in_the_slab's_middle_in_r²SCAN": 4.2, "change_of_the_vacuum_level_from_the_clean_face's_in_r²SCAN_eV": -1.07}, "lines": [{"line": "Pt 4f7/2", "atom": "Pt1", "which_is": "Pt in Pt(MeCp)Me3, bonded to 8 C", "atoms_like_it_with_itself": 1, "bond_lengths_ang": {"C": "2.04 to 2.38"}, "height_over_the_clean_face's_outermost_heavy_atom_ang": 2.8, "binding_energy_eV": {"r²SCAN": 79.7, "HSE06": 79.74, "PBEsol": 79.29}, "shifts": [{"from": "free Pt(MeCp)Me3's Pt bonded to 8 C", "eV": {"r²SCAN": 0.7, "HSE06": 0.74, "PBEsol": 0.58}, "initial-state_part_in_r²SCAN_eV": 1.65, "final-state_part_in_r²SCAN_eV": -0.95}], "in_r²SCAN": {"bader_charge_without_and_with_the_hole_e": [0.48, 0.46], "species'_gain_of_bader_electrons_with_the_hole": 0.15, "correction_for_the_hole's_images_already_included_eV": 3.31}}, {"line": "C 1s", "atom": "C2", "which_is": "C in Pt(MeCp)Me3, bonded to H, 2 C and Pt, and to Zn of the surface", "atoms_like_it_with_itself": 1, "bond_lengths_ang": {"H": [1.09], "C": [1.44, 1.45], "Pt": [2.38], "surface Zn": [2.25]}, "height_over_the_clean_face's_outermost_heavy_atom_ang": 0.6, "binding_energy_eV": {"r²SCAN": 290.81, "HSE06": 290.93, "PBEsol": 290.82}, "shifts": [{"from": "free Pt(MeCp)Me3's C bonded to H, 2 C and Pt (the one at 290.27 eV in r²SCAN, 1.41, 1.43 and 2.33 Å from its heavy neighbours)", "eV": {"r²SCAN": 0.55, "HSE06": 0.57, "PBEsol": 0.44}, "initial-state_part_in_r²SCAN_eV": 1.61, "final-state_part_in_r²SCAN_eV": -1.06}], "in_r²SCAN": {"bader_charge_without_and_with_the_hole_e": [-0.28, -1.28], "species'_gain_of_bader_electrons_with_the_hole": 0.16, "correction_for_the_hole's_images_already_included_eV": 3.15}}, {"line": "C 1s", "atom": "C3", "which_is": "C in Pt(MeCp)Me3, bonded to H, 2 C and Pt", "atoms_like_it_with_itself": 3, "bond_lengths_ang": {"H": [1.08], "C": [1.42, 1.45], "Pt": [2.37]}, "height_over_the_clean_face's_outermost_heavy_atom_ang": 1.0, "binding_energy_eV": {"r²SCAN": 290.75, "HSE06": 290.89, "PBEsol": 290.75}, "shifts": [{"from": "free Pt(MeCp)Me3's C bonded to H, 2 C and Pt (the mean of 3 such atoms, at 290.06 eV in r²SCAN, which lie from 289.97 to 290.20)", "eV": {"r²SCAN": 0.69, "HSE06": 0.74, "PBEsol": 0.56}, "initial-state_part_in_r²SCAN_eV": 1.74, "final-state_part_in_r²SCAN_eV": -1.05}], "in_r²SCAN": {"bader_charge_without_and_with_the_hole_e": [-0.14, -1.24], "species'_gain_of_bader_electrons_with_the_hole": 0.14, "range_of_the_like_atoms'_initial-state_shifts_from_this_one_eV": [-0.1, 0.25], "correction_for_the_hole's_images_already_included_eV": 3.17}}, {"line": "C 1s", "atom": "C4", "which_is": "C in Pt(MeCp)Me3, bonded to 3 C and Pt", "atoms_like_it_with_itself": 1, "bond_lengths_ang": {"C": [1.41, 1.45, 1.49], "Pt": [2.37]}, "height_over_the_clean_face's_outermost_heavy_atom_ang": 0.9, "binding_energy_eV": {"r²SCAN": 291.06, "HSE06": 291.21, "PBEsol": 291.07}, "shifts": [{"from": "free Pt(MeCp)Me3's C bonded to 3 C and Pt", "eV": {"r²SCAN": 0.53, "HSE06": 0.57, "PBEsol": 0.39}, "initial-state_part_in_r²SCAN_eV": 1.58, "final-state_part_in_r²SCAN_eV": -1.05}], "in_r²SCAN": {"bader_charge_without_and_with_the_hole_e": [-0.14, -1.21], "species'_gain_of_bader_electrons_with_the_hole": 0.13, "correction_for_the_hole's_images_already_included_eV": 3.17}}, {"line": "C 1s", "atom": "C5", "which_is": "C in Pt(MeCp)Me3, bonded to 3 H and Pt", "atoms_like_it_with_itself": 3, "bond_lengths_ang": {"H": [1.09, 1.09, 1.09], "Pt": [2.05]}, "height_over_the_clean_face's_outermost_heavy_atom_ang": 3.7, "binding_energy_eV": {"r²SCAN": 290.0, "HSE06": 290.07, "PBEsol": 289.99}, "shifts": [{"from": "free Pt(MeCp)Me3's C bonded to 3 H and Pt", "eV": {"r²SCAN": 0.73, "HSE06": 0.77, "PBEsol": 0.6}, "initial-state_part_in_r²SCAN_eV": 1.63, "final-state_part_in_r²SCAN_eV": -0.9}], "in_r²SCAN": {"bader_charge_without_and_with_the_hole_e": [-0.06, -1.05], "species'_gain_of_bader_electrons_with_the_hole": 0.14, "range_of_the_like_atoms'_initial-state_shifts_from_this_one_eV": [-0.07, 0.19], "correction_for_the_hole's_images_already_included_eV": 3.34}}, {"line": "C 1s", "atom": "C6", "which_is": "C in Pt(MeCp)Me3, bonded to 3 H and C", "atoms_like_it_with_itself": 1, "bond_lengths_ang": {"H": [1.09, 1.09, 1.1], "C": [1.49]}, "height_over_the_clean_face's_outermost_heavy_atom_ang": 1.0, "binding_energy_eV": {"r²SCAN": 291.14, "HSE06": 291.21, "PBEsol": 290.98}, "shifts": [{"from": "free Pt(MeCp)Me3's C bonded to 3 H and C", "eV": {"r²SCAN": 0.33, "HSE06": 0.39, "PBEsol": 0.18}, "initial-state_part_in_r²SCAN_eV": 1.46, "final-state_part_in_r²SCAN_eV": -1.13}], "in_r²SCAN": {"bader_charge_without_and_with_the_hole_e": [0.03, -1.11], "species'_gain_of_bader_electrons_with_the_hole": 0.09, "correction_for_the_hole's_images_already_included_eV": 3.11}}, {"line": "Zn 2p3/2", "atom": "Zn7", "which_is": "surface Zn bonded to 3 O, and to C of the species", "atoms_like_it_with_itself": 1, "bond_lengths_ang": {"O": [1.9, 1.95, 1.99], "species C": [2.25]}, "height_over_the_clean_face's_outermost_heavy_atom_ang": -1.7, "binding_energy_eV": {"r²SCAN": 1027.38, "HSE06": 1027.54, "PBEsol": 1027.23}, "shifts": [{"from": "the substrate's own line", "eV": {"r²SCAN": 0.22, "HSE06": 0.24, "PBEsol": 0.23}, "initial-state_part_in_r²SCAN_eV": 0.52, "final-state_part_in_r²SCAN_eV": -0.3}], "in_r²SCAN": {"bader_charge_without_and_with_the_hole_e": [1.25, 1.78], "correction_for_the_hole's_images_already_included_eV": 2.93}}], "agreement_of_the_functionals": {"shifts_whose_sign_they_agree_on": 7, "shifts_whose_sign_they_disagree_on": 0, "their_mean_span": "0.15 eV, or 28% of the shifts' mean size"}, "clean_face's_top_atoms'_binding_energies_in_r²SCAN_eV": ["Zn bonded to 3 O, 3.0 Å deep: 1027.48", "Zn bonded to 3 O, 1.9 Å deep: 1028.13"], "structure": {"about": "In Å, with z along the outward normal. The atoms with lines are numbered, and the rest of the species and the slab's nearest atoms follow.", "cell_ang": [[10.829, 0.0, 0.0], [0.318, 10.751, 0.0], [0.0, 0.0, 27.0]], "atoms": ["Pt1 0.00 0.00 0.00", "C2 -0.92 0.12 -2.20", "C3 0.87 -1.30 -1.79", "C4 1.39 0.04 -1.91", "C5 -0.58 1.72 0.96", "C6 2.83 0.44 -1.83", "Zn7 -1.13 0.19 -4.44", "C 0.30 0.91 -2.14", "C -0.54 -1.24 -1.92", "H 0.36 1.98 -2.29", "H 3.34 -0.11 -1.04", "H 2.93 1.50 -1.61", "H 3.36 0.21 -2.76", "H 1.45 -2.18 -1.56", "H -1.24 -2.07 -1.85", "H -1.93 0.51 -2.17", "C 1.47 -0.10 1.42", "H 2.00 -1.04 1.27", "H 1.06 -0.08 2.43", "H 2.14 0.74 1.28", "C -1.18 -1.00 1.35", "H -0.78 -2.00 1.49", "H -2.19 -1.06 0.93", "H -1.23 -0.49 2.31", "H -1.63 1.89 0.73", "H -0.45 1.64 2.04", "H 0.03 2.53 0.58", "O -0.82 2.03 -4.80", "O -3.01 -0.05 -4.89", "O 0.17 -1.07 -5.26", "O 0.83 -6.84 -2.79", "O -3.08 -2.83 -3.14", "Zn 1.11 -2.54 -4.20", "Zn 1.86 -11.03 -5.15", "O 2.84 -1.93 -4.44", "O -0.07 -3.85 -3.64", "In 2.29 -7.60 -3.97", "Ga -1.91 -3.89 -4.06", "O 1.69 -9.18 -5.15", "Ga -3.45 -1.79 -4.61", "Ga -0.30 -1.42 -7.04", "In 0.45 2.10 -6.53", "O 4.23 -7.35 -3.70", "O -0.21 0.36 -7.61", "O -2.15 -2.86 -5.59", "Ga -1.92 3.47 -5.14", "In -3.78 1.23 -6.44", "Ga 0.25 -5.64 -3.98"]}, "run_times": ["the ground state of a slab in VASP, in PBEsol and then r²SCAN and then HSE06, with its answer to a field (119 atoms): 2,057 s on 16 vCPUs (AMD EPYC).", "a core hole of a slab in VASP, in PBEsol and then r²SCAN and then HSE06, 7 runs (119 atoms): 1,027 to 1,306 s each on 16 vCPUs (AMD EPYC, Intel Xeon)."]}